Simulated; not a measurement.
{"formula": "Ag2HfTi2S6", "space_group": "P-31m", "property": "magnetic ground state among collinear orders", "method": {"name": "r²SCAN", "program": "dft", "known_error": "On insulators without a U in our tests, it told rightly whether a magnet has a net moment or is an antiferromagnet in 124 of 135, missed measured ordered moments by 0.4 μB on average, and gave an order to 9 of 22 that really have none. Its competing phases and elements may have used any of our builds. Put on one zero, their energies agreed within 0.13 meV per atom in nine of ten, but about one magnetic run in fifty ended in another state."}, "notes": ["The moments are spins alone, and a site's is that within a sphere whose radius is about 0.4 of its atom's shortest bond.", "The values with spin–orbit coupling rest on a further run, with no atom moved and the spins started along c. All the others leave it out."], "caution": "Some of these results are doubtful; see the notes after them.", "values": {"magnetic_order": "antiferromagnetic", "kind_of_order_is_decided_in_this_method": false, "net_moment_μB_per_formula_unit": 0.0, "site_moments_μB": {"Ti": [0.63, -0.63]}, "with_spin_orbit": {"sizes_of_spin_moments_μB": {"Ti": 0.62}}, "without_it_on_the_same_k_points": {"sizes_of_spin_moments_μB": {"Ti": 0.62}}, "list_of_orders": [{"order": "spins opposed in none of the Ti–Ti pairs at 3.57 Å, all at 6.45 Å and none at 7.14 Å", "energy_meV_per_magnetic_atom": -4.1}, {"order": "parallel spins", "energy_meV_per_magnetic_atom": 0}, {"order": "the ground state's order (spins opposed in 1/3 of the Ti–Ti pairs at 3.57 Å, all at 6.45 Å and 2/3 at 7.14 Å)", "energy_meV_per_magnetic_atom": 14.6}, {"order": "spins opposed in 1/3 of the Ti–Ti pairs at 3.57 Å, all at 6.45 Å and all at 7.14 Å", "energy_meV_per_magnetic_atom": 17.4}, {"order": "spins opposed in all of the Ti–Ti pairs at 3.57 Å, none at 6.45 Å and all at 7.14 Å (0.4 μB on Ti)", "energy_meV_per_magnetic_atom": 67}]}, "structure": {"cell": {"a": 6.17, "c": 6.483}, "sites": [["Ag", "2c", "1/3", "2/3", 0], ["Hf", "1b", 0, 0, 0.5], ["Ti", "2d", "1/3", "2/3", 0.5], ["S", "6k", 0.3358, 0, 0.2779]], "relaxed_in": "r²SCAN", "starting_structure": "a calculated one from the Alexandria database"}, "ground_state": {"method": "r²SCAN", "program": "dft", "energy_above_hull_meV_per_atom": 65}, "notes_on_the_results": {"notes": ["By their coarse meshes of k-points, the list's energies can be several meV off.", "The magnetic order is undecided, since the lowest states are too close to rank with confidence. One of them has a net moment of 1.9 μB per formula unit, and the values are for another. Spins are opposed in 1/3 of the Ti–Ti pairs at 3.56 Å.", "This is the lowest state found from 15 collinear starts. The list's distances and energies, per Ti, are from rougher runs with fewer k-points, on the structure to which parallel spins first relaxed. With the two compared states relaxed and with the full k-points, this state lies 3.1 meV per Ti below parallel spins. The order that is lowest in the list ends 4.4 meV per Ti above this one. It seems to lack the change of structure that this one has. So that difference may be no coupling of the spins, and the pattern of the opposed spins is in doubt. The list leaves out further states, from +18.2 up.", "Parallel spins gain 5.5 meV per Ti when they are relaxed from this order's own structure. The comparison of the orders is with that state, on a finer k-mesh than the other final runs', on whose own mesh it lies 3.6 meV per Ti above this one.", "In its magnetic order, a distortion strains the crystal by up to 0.6% and shifts atoms by up to 0.10 Å, which is averaged out in the structure that is given. Before that averaging, Ti has 6 S at 2.45 to 2.56 Å.", "The ground state's band edges weren't searched for again with spin–orbit coupling, so its gap with that may be too wide.", "Calculated moments can open a gap as narrow as this crystal's in one that is really a metal, as r²SCAN's do in TaSe₂, though a real gap may also be wider."]}}